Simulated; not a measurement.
{"formula": "Mg4Ir2InSi", "space_group": "P-6m2", "property": "relaxed structure and formation energy", "method": {"name": "r²SCAN", "program": "dft", "known_error": "On alloys and other crystals with few anions or none in our tests, it missed measured formation enthalpies by 0.05 eV per atom and volumes by 1.5% on average. Its competing phases and elements may have used any of our builds. Put on one zero, their energies agreed within 0.13 meV per atom in nine of ten, but about one magnetic run in fifty ended in another state."}, "notes": ["A learned potential took the relaxation's first steps, and DFT finished it. No distortion of lower symmetry was looked for, except any that an order of spins or orbitals brings, so the crystal may be unstable against one.", "The values with spin–orbit coupling rest on a further run, with no atom moved. All the others leave it out.", "The hull is built from a list of measured and predicted phases of these elements, in the same method. Most of those were relaxed by a learned potential and then loosely by DFT, which in a few left the potential's cell as it was.", "In our tests the cohesive energies of 22 transition metals missed by 0.4 eV per atom on average, and a compound carries its elements' errors in proportion.", "The states at the Fermi level are averaged over about 0.1 eV.", "A label such as Mg1 counts that element's sites, in the structure's order.", "Our list of phases has no other structure of this formula, so none was compared."], "values": {"formation_energy_eV_per_atom": -0.413, "energy_above_hull_meV_per_atom": 98, "cohesive_energy_eV_per_atom": 3.93, "band_gap_eV": 0.0, "states_at_fermi_level_per_eV_per_atom": 0.59, "unenhanced_sommerfeld_coefficient_mJ_per_K2_per_mol_of_atoms": 1.4, "density_g_per_cm3": 7.2, "volume_Å3_per_atom": 18.01, "magnetic_order": "none", "formation_energy_with_spin_orbit_eV_per_atom": -0.406, "band_gap_with_spin_orbit_eV": 0.0, "states_at_fermi_level_with_spin_orbit_per_eV_per_atom": 0.57, "dimensions_of_bonding": 3, "is_polar": false, "nearest_neighbours_Å": {"Ir–In": 2.54, "Ir–Si": 2.54, "Mg–Ir": 2.81, "Mg–Mg": 2.85}, "neighbours": {"Mg1": "4 Mg (1 at 2.85 and 3 at 2.89 Å), 4 Ir (1 at 2.88 and 3 at 2.91 Å) and 3 Si at 2.91 Å", "Mg2": "4 Ir (1 at 2.81 and 3 at 2.95 Å), 4 Mg (3 at 2.89 and 1 at 2.99 Å) and 3 In at 2.95 Å", "Ir1": "3 In at 2.54 Å and 8 Mg (2 at 2.88 and 6 at 2.95 Å)", "Ir2": "3 Si at 2.54 Å and 8 Mg (2 at 2.81 and 6 at 2.91 Å)", "In": "3 Ir at 2.54 Å and 6 Mg at 2.95 Å", "Si": "3 Ir at 2.54 Å and 6 Mg at 2.91 Å"}, "lowest_mixture_of_other_formulas": [{"formula": "Mg2IrIn", "space_group": "P6_3/mmc", "share_of_atoms": 0.5, "formation_energy_eV_per_atom": -0.379, "structure_is_from": "OQMD"}, {"formula": "Mg2IrSi", "space_group": "P6_3/mmc", "share_of_atoms": 0.5, "formation_energy_eV_per_atom": -0.642, "structure_is_from": "OQMD"}], "energy_above_that_mixture_meV_per_atom": 98}, "structure": {"cell": {"a": 4.398, "c": 8.602}, "sites": [["Mg", "2g", 0, 0, 0.3342], ["Mg", "2h", "1/3", "2/3", 0.1736], ["Ir", "1a", 0, 0, 0], ["Ir", "1d", "1/3", "2/3", 0.5], ["In", "1e", "2/3", "1/3", 0], ["Si", "1f", "2/3", "1/3", 0.5]], "relaxed_in": "r²SCAN", "before_relaxation": {"source": "a calculated one from the Open Quantum Materials Database", "space_group": "P-6m2", "cell": {"a": 4.432, "c": 8.635}, "sites": [["Mg", "2g", 0, 0, 0.3327], ["Mg", "2h", "1/3", "2/3", 0.1743], ["Ir", "1a", 0, 0, 0], ["Ir", "1d", "1/3", "2/3", 0.5], ["In", "1e", "2/3", "1/3", 0], ["Si", "1f", "2/3", "1/3", 0.5]]}}, "notes_on_the_results": {"notes": ["The formation energy is relative to hcp Mg, fcc Ir, tetragonal In and diamond Si.", "No lower state came from starting with parallel or opposed spins."]}, "run_times": {"relaxation_and_ground_state": ["The learned potential PET-MAD, first guess at the structure, which DFT may not use (8 atoms): 9 s on 4 vCPUs (AMD EPYC).", "r²SCAN single point, 7 runs: from 6 s (8 atoms, 256 k-points, light settings) to 24 s (16 atoms, 128 k-points, spin-polarised, light settings) on 4 vCPUs (AMD EPYC), summing to 94 s.", "r²SCAN single point, 2 runs (16 atoms, 128 k-points, spin-polarised, light settings): 13 to 14 s each on 16 vCPUs (AMD EPYC).", "r²SCAN relaxation (8 atoms, 405 k-points, 5 steps): 20 s on 4 vCPUs (AMD EPYC).", "r²SCAN single point with band energies (8 atoms, 405 k-points, bands at 147 k-points): 23 s on 4 vCPUs (AMD EPYC).", "r²SCAN single point with density of states (8 atoms, 196 k-points, 1,568-point k-mesh for the density of states): 20 s on 4 vCPUs (AMD EPYC).", "r²SCAN+SOC single point with density of states (8 atoms, 196 k-points, 1,568-point k-mesh for the density of states): 18 s on 16 vCPUs (AMD EPYC).", "Together these used 23 vCPU-minutes."]}}